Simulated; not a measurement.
{"what": "Modifying a surface, as before an etch: added Br, on bare InP(110)", "coverage": "18 Br atoms in the cell, which is 12.2 per nm², or 3 for each (1×1) cell of the unreconstructed face", "series": "The coverage changes, through 2, 4, 6, 8, 12, 16, 18 and 24 in the cell.", "method": "Plane-wave PAW DFT in our DFT code, with a smooth cutoff centred on 570 eV, a Γ-centred 3×3 mesh, a dipole correction, and Gaussian smearing of 0.02 eV, extrapolated to zero. Slabs and gases were relaxed in r²SCAN+rVV10. RPBE, rev-vdW-DF2 and HSE06 are single points on the r²SCAN+rVV10 structures and lattice, and of those only rev-vdW-DF2 has dispersion. The cell keeps the untreated lattice, so a modified layer can be strained. Energies have no zero-point, thermal or spin–orbit terms, and none is a barrier. Each slab's energy had a search for lower electronic states, spin-polarised ones included (a lighter one in HSE06). Each gas is the lowest of a few shapes, in each functional's own lowest spin, which needn't be the measured ground state.", "starting_surface": "In₃₀P₃₀, over 147.0 Å². The slab was cut from the bulk crystal, with 5 atomic layers and a bare, relaxed back. The lowest 2 are held.", "search": "Basin hopping with short anneals, on the learned potentials PET-MAD-XS and PET-MAD-S (1.6), which have no spin, tried 18,547 structures, with the added atoms on the surface, in its bonds and beneath it. From the lowest, 400 more were tried on another learned potential. In at least one round the lowest there didn't count, as part of its layer had come off or stood too high. The lowest structures on like materials, at a neighbouring coverage (after a further search) and with other added elements were also tried here, first on a learned potential. The structure shown was missed by this coverage's own search, and found by a further search from a neighbouring coverage's lowest. The surface's own atoms could move, but none was added or lost. A structure didn't count if a molecule had come off, if two like added atoms had bonded, if one lay among the held atoms, or if it stood over 6 Å above the starting top. As that limit had refused lower structures here, a last search of 3,951 more, and then on the other potential, allowed 9 Å. DFT calculated 30 of them and relaxed 20, with PET-MAD-S choosing the optimiser's steps. The lowest in this cell needn't be the real surface's form, nor one that it can reach.", "known_errors": "This kind's check against measurements passed for structures, and missed for energies and levels. In r²SCAN+rVV10, 25 bond lengths of adatoms on metals, Si and Ge were off by a mean 1.3% (0.03 Å), and the commonest site was right in all 30 layers, though for I on Ni(100) the lowest structure was a rebuilt one, and not the measured overlayer. It overbound H, O, Cl and I on metals by a mean 12% of the bond to the free atom (0.41 eV in 14 cases, against a mark of 8%), and by 28% in the four with a halogen. On those 14, rev-vdW-DF2 erred by 12% and RPBE by 5%. They take the lowest calculated coverage, which can be below the measured one. In r²SCAN+rVV10, eight changes of a work function, ionisation energy or electron affinity were off by a mean 38% (0.51 eV, against a mark of 25%), and 11 of 12 measured signs were right. The largest error was 87% (2.6 eV), for O on diamond, where the search found a rebuilt layer that the real surface needn't have. No binding energy was checked on a semiconductor. Against nine measured enthalpies of reactions among main-group gases, the bare electronic energies were off by a mean 2% (0.16 eV) in r²SCAN+rVV10, 8% in RPBE, 5% in rev-vdW-DF2 and 2% in HSE06. Against four of tungsten's fluorides, which also lack spin–orbit coupling, r²SCAN+rVV10 overbound by a mean 7% (0.9 eV). Removal energies haven't been checked against measurements, and aren't etch rates. They can jump by several eV between coverages, with how well the hole heals. Of about 1,600 whose remaining atoms another calculation also reached, a fifth were over 10% lower with the rest in its lowest known form. RPBE's removal energies can be far below the others'. In one test each on Si, TiN and HfO₂, relaxing the slabs in RPBE at its own volume raised them by 1, 5 and 19% (up to 0.65 eV), which closed under a fifth of that difference. A second search, twice as hard and from another seed, ended over 0.05 eV a cell above or below the first in 3 of 78 plain overlayers, and in 33 of 76 rebuilt layers. Those 33 differed by a median 3% of the mean reaction energy (0.04 eV), and four by over 10%. On the same structures and one k-point, VASP differed from our DFT code by a mean 0.7% in both 173 reaction energies (0.01 eV) and 100 removal energies (0.03 eV). Lower structures can still have been missed. A rebuilt layer's shift of levels depends on the structure that its search ended in, which all the methods share. In 76 such layers a second search moved it by a mean 22% (0.24 eV) in r²SCAN+rVV10, and by up to 2 eV, with a change of sign. It moved 78 plain overlayers' shifts by a mean 4%, and seven of those by 0.05 to 0.5 eV.", "lowest_structure_in_r²SCAN+rVV10": "Back bonds broken in the cell: 16. Added atoms that lie beneath a neighbour: 4. Atoms other than H, N, O, S and halogens that lie over 1.2 Å from the starting places that they best match: 3 In (up to 6.2 Å; 3 lifted by over 1.5 Å, and at most 4.5) and 4 P (up to 6.9 Å; 1 lifted by over 1.5 Å, and at most 3.1). New bonds among the surface's own atoms: 7 P–P.", "reaction_energies_eV (negative is downhill)": [{"reaction": "1/2 Br₂(g) → Br(surface)", "mean_from_the_starting_surface": {"r²SCAN+rVV10": -1.45, "RPBE": -1.0, "rev-vdW-DF2": -1.3, "HSE06": -1.2}, "methods_on_its_sign": "they agree", "mean_from_16_to_18_in_the_cell": {"r²SCAN+rVV10": -0.99, "RPBE": -0.31, "rev-vdW-DF2": -0.92, "HSE06": -0.57}}, {"reaction": "Br(g) → Br(surface)", "mean_from_the_starting_surface": {"r²SCAN+rVV10": -2.62, "RPBE": -2.11, "rev-vdW-DF2": -2.54, "HSE06": -2.34}, "methods_on_its_sign": "they agree"}, {"reaction": "HBr(g) → Br(surface) + 1/2 H₂(g)", "mean_from_the_starting_surface": {"r²SCAN+rVV10": -0.93, "RPBE": -0.52, "rev-vdW-DF2": -0.86, "HSE06": -0.65}, "methods_on_its_sign": "they agree"}], "taking_off_an_atom": {"about": "The energy to take one atom of the surface into the gas, alone or with ligands from within 5 Å. PET-MAD-S ranked up to 12 unlike atoms that have enough within that reach, mostly with only their own and the nearest others, and DFT relaxed what the easiest of those left behind. That had no further search, so each value is an upper bound on its reaction's energy in this cell. A lone atom was taken from a modified site. Bonds and moves are net changes, since a like atom can drop into the hole. Only these products were tried.", "from_this_surface": [{"leaves_as": "InBr₂(g)", "its_unpaired_electrons_in_r²SCAN+rVV10": 1, "energy_eV": {"RPBE": 1.91, "rev-vdW-DF2": 2.73, "HSE06": 2.48}, "methods_on_the_sign": "they agree", "bonds_cut": {"In–Br": 2}, "its_ligands": "It had 2 of its 2 ligands already. For this product no atom was tried with its neighbours' ligands, which could cost less.", "atoms_tried": 3, "largest_move_of_the_rest_Å": 1.07}, {"leaves_as": "InBr₃(g)", "its_unpaired_electrons_in_r²SCAN+rVV10": 0, "energy_eV": {"RPBE": -0.78, "rev-vdW-DF2": 0.83, "HSE06": 0.05}, "methods_on_the_sign": "they disagree, though the two with dispersion agree", "bonds_cut": {"In–Br": 3}, "its_ligands": "It had 3 of its 3 ligands already.", "atoms_tried": 4, "largest_move_of_the_rest_Å": 1.35}, {"leaves_as": "PBr₃(g)", "its_unpaired_electrons_in_r²SCAN+rVV10": 0, "energy_eV": {"RPBE": 0.47, "rev-vdW-DF2": 1.96, "HSE06": 1.38}, "methods_on_the_sign": "they agree", "bonds_cut": {"P–P": 3, "In–Br": 2, "P–Br": 1}, "net_bonds_gained_by_the_rest": {"In–Br": -1, "In–P": 1}, "its_ligands": "It had none of its 3 ligands, and took 3 from other atoms.", "atoms_tried": 3, "largest_move_of_the_rest_Å": 2.51}], "from_the_starting_surface": [{"leaves_as": "In(g)", "its_unpaired_electrons_in_r²SCAN+rVV10": 1, "energy_eV": {"r²SCAN+rVV10": 5.54, "RPBE": 4.17, "rev-vdW-DF2": 4.62, "HSE06": 5.3}, "methods_on_the_sign": "they agree", "bonds_cut": {"In–P": 3}, "net_bonds_gained_by_the_rest": {"P–P": 2, "In–P": -2}, "atoms_tried": 2, "largest_move_of_the_rest_Å": 1.55, "with_the_rest_in_its_lowest_known_form": {"about": "Another calculation reached a lower structure of the remaining atoms, by taking InO off the surface with added O (1 in the cell). Getting there from this one may take several hops, which weren't calculated.", "energy_eV": {"r²SCAN+rVV10": 5.02, "RPBE": 3.9, "rev-vdW-DF2": 4.41, "HSE06": 4.75}}}]}, "the_modified_layer": {"about": "All in r²SCAN+rVV10, as means over each group. For the surface's own atoms, two numbers are the values before and after the modification. Bonds are judged by distance. A back bond joins two of the starting surface's atoms, other than H and terminal groups, and counts as broken once it's 25% longer or another atom has gone into it. ICOHP (more negative for a stronger covalent bond, and not a bond energy) and the bond order ICOBI come from our DFT code's own, still provisional projection, and compare only between bonds of the same elements. Bader's charges are left out where their basins are in doubt. Löwdin's depend on the projection, and show only trends.", "added_atoms": [{"atoms": "7 Br, bonded to 1 In", "height_over_those_Å": 1.17, "Bader_charge_e": -0.5, "Löwdin_charge_e": -0.24, "Br–In": {"length_Å": 2.475, "range_Å": [2.45, 2.55], "ICOHP_eV": -5.42, "ICOBI": 0.89}}, {"atoms": "5 Br, bonded to 2 In", "height_over_those_Å": 0.89, "Bader_charge_e": -0.53, "Löwdin_charge_e": -0.14, "Br–In": {"length_Å": 2.696, "range_Å": [2.56, 2.96], "ICOHP_eV": -3.49, "ICOBI": 0.55}}, {"atoms": "3 Br, bonded to 2 In, with at least one of those over 0.6 Å above it", "height_over_those_Å": -0.05, "Bader_charge_e": -0.51, "Löwdin_charge_e": -0.14, "Br–In": {"length_Å": 2.698, "range_Å": [2.58, 2.9], "ICOHP_eV": -3.41, "ICOBI": 0.54}}, {"atoms": "2 Br, bonded to 1 P", "height_over_those_Å": 0.02, "Bader_charge_e": -0.29, "Löwdin_charge_e": -0.05, "Br–P": {"length_Å": 2.221, "ICOHP_eV": -5.66, "ICOBI": 0.96}}, {"atoms": "1 Br, bonded to 1 In, with at least one of those over 0.6 Å above it", "height_over_those_Å": -2.24, "Bader_charge_e": -0.51, "Löwdin_charge_e": -0.24, "Br–In": {"length_Å": 2.467, "ICOHP_eV": -5.41, "ICOBI": 0.88}}], "lowest_and_highest_added_atom_over_the_starting_top_Å": [-0.56, 5.26], "mean_distance_to_the_nearest_like_added_atom_Å": {"Br": 3.66}, "the_surface's_atoms": [{"atoms": "5 In, bonded to 1 Br of the added atoms", "rise_Å": -0.17, "Bader_charge_e": [0.92, 1.03], "change_of_Löwdin_charge_e": 0.06, "back_bonds_an_atom": {"before": 3.8, "kept": 3.0, "broken": 0.8}, "kept_back_bonds": {"to": "P", "length_Å": [2.553, 2.537], "ICOHP_eV": [-4.46, -4.55], "ICOBI": [0.782, 0.801]}}, {"atoms": "1 In, bonded to 2 Br of the added atoms", "rise_Å": 0.52, "Bader_charge_e": [0.87, 1.23], "change_of_Löwdin_charge_e": 0.06, "back_bonds_an_atom": {"before": 3.0, "kept": 2.0, "broken": 1.0}, "kept_back_bonds": {"to": "P", "length_Å": [2.514, 2.572], "ICOHP_eV": [-4.81, -4.25], "ICOBI": [0.883, 0.726]}}, {"atoms": "1 In, bonded to 4 Br of the added atoms", "rise_Å": 0.51, "Bader_charge_e": [0.87, 1.32], "change_of_Löwdin_charge_e": 0.1, "back_bonds_an_atom": {"before": 3.0, "kept": 1.0, "broken": 2.0}, "kept_back_bonds": {"to": "P", "length_Å": [2.519, 2.542], "ICOHP_eV": [-4.54, -4.66], "ICOBI": [0.799, 0.829]}}, {"atoms": "2 lifted In, bonded to 4 Br of the added atoms", "rise_Å": 4.41, "Bader_charge_e": [0.87, 1.45], "change_of_Löwdin_charge_e": 0.25, "back_bonds_an_atom": {"before": 3.0, "kept": 0.0, "broken": 3.0}}, {"atoms": "1 lifted In, bonded to 5 Br of the added atoms", "rise_Å": 3.89, "Bader_charge_e": [0.87, 1.45], "change_of_Löwdin_charge_e": 0.2, "back_bonds_an_atom": {"before": 3.0, "kept": 0.0, "broken": 3.0}}, {"atoms": "1 lifted P, bonded to 2 Br of the added atoms", "rise_Å": 3.07, "Bader_charge_e": [-0.82, 0.77], "change_of_Löwdin_charge_e": 0.77, "back_bonds_an_atom": {"before": 3.0, "kept": 0.0, "broken": 3.0, "new": {"P": 1.0}}}], "broken_back_bonds_in_the_cell": 16}, "levels_eV": {"about": "The edges are the highest filled and lowest empty levels on the mesh, from the vacuum over the top face. The whole slab's are often states of its untreated back, so the upper half's take only levels with a third or more of their weight above about the starting slab's middle, and can jump by 1 eV or more as a level crosses that share. They are a thin slab's, which may be surface states, and aren't the bulk's ionisation energy or electron affinity.", "edges": {"r²SCAN+rVV10": {"before": {"whole_slab": [-5.41, -4.01], "upper_half": [-5.41, -4.01]}, "after": {"whole_slab": [-6.41, -4.96], "upper_half": [-6.58, -4.96]}}, "HSE06": {"before": {"whole_slab": [-5.6, -3.83], "upper_half": [-5.6, -3.83]}, "after": {"whole_slab": [-6.67, -4.83], "upper_half": [-6.87, -4.83]}}}, "rise_of_the_vacuum_level_over_the_held_atoms'_potential": {"RPBE": 0.95, "rev-vdW-DF2": 0.91, "HSE06": 1.0}}, "other_structures": {"others_that_r²SCAN+rVV10_relaxed_to_within_0.01_to_0.2_eV_a_cell": 3, "some_with_other_sites_or_bonds (which needn't be the next lowest)": [{"r²SCAN+rVV10_energy_above_this_one_eV_a_cell": 0.05, "added_atoms": "8 Br bonded to 1 In; 7 Br bonded to 2 In; 3 Br bonded to 2 In, with at least one of those over 0.6 Å above it. Broken bonds of the surface's own: 20. New ones: 13."}, {"r²SCAN+rVV10_energy_above_this_one_eV_a_cell": 0.3, "added_atoms": "9 Br bonded to 1 In; 5 Br bonded to 2 In; 4 Br bonded to 2 In, with at least one of those over 0.6 Å above it. Broken bonds of the surface's own: 21. New ones: 14."}, {"r²SCAN+rVV10_energy_above_this_one_eV_a_cell": 0.41, "added_atoms": "9 Br bonded to 1 In; 6 Br bonded to 2 In; 3 Br bonded to 2 In, with at least one of those over 0.6 Å above it. Broken bonds of the surface's own: 21. New ones: 13."}]}, "structure": {"about": "Relaxed in r²SCAN+rVV10, in Cartesian Å, and without its 36 deepest atoms.", "cell": [[12.486, 0.0, 0.0], [0.0, 11.772, 0.0], [0.0, 0.0, 28.0]], "added": ["Br 6.12 10.55 16.04", "Br 6.35 5.21 15.95", "Br 10.06 10.56 15.80", "Br 1.23 8.83 15.72", "Br 0.64 1.16 14.48", "Br 8.11 2.12 14.44", "Br 0.45 4.93 14.43", "Br 4.25 1.86 13.86", "Br 9.76 5.48 13.30", "Br 3.74 5.72 13.09", "Br 3.87 10.25 12.64", "Br 8.24 10.39 12.24", "Br 12.15 9.80 12.14", "Br 6.80 4.43 11.74", "Br 6.26 7.72 10.59", "Br 2.31 7.46 10.40", "Br 6.22 1.26 10.40", "Br 10.42 7.18 10.22"], "others": ["In 12.38 10.57 14.61", "In 7.82 11.35 14.47", "In 5.74 3.84 14.01", "P 11.11 3.80 13.85", "P 1.50 3.16 11.73", "P 11.78 3.22 11.73", "P 10.44 1.76 10.90", "In 3.96 11.73 10.65", "In 4.54 5.76 10.64", "P 0.31 4.85 10.63", "P 1.88 1.46 10.40", "In 12.22 0.04 10.34", "P 8.32 4.56 8.73", "P 8.37 10.53 8.71", "P 4.21 4.37 8.54", "P 12.48 4.24 8.54", "In 10.22 2.92 8.52", "P 4.15 10.38 8.48", "P 12.39 10.23 8.40", "In 10.19 8.85 8.32", "In 2.13 2.88 8.29", "In 6.40 3.03 8.28", "In 6.37 9.09 8.28", "In 2.09 8.95 8.26"]}, "beyond_DFT": {"method": "The RPA is exact exchange and the random-phase approximation's correlation on PBEsol's orbitals, in our DFT code, as single points without spin on the r²SCAN+rVV10 structures, and rSE adds renormalised single excitations. The slabs have one shifted k-point, or 2×2 where that needed a large correction, and 10 Å or more of vacuum, and the response a cutoff of 200 eV, with our DFT code's own corrections for the mesh and that cutoff. A 2×2 mesh moved three such energies by at most 2%, and six with large corrections by 1 to 22% (about 0.02 eV at most). 400 eV moved three on Si(100) by about 1%. These values haven't been checked against measurements.", "k_mesh": "1×1", "reaction": "1/2 Br₂(g) → Br(surface)", "mean_from_the_starting_surface_eV": {"RPA": -1.29, "RPA+rSE": -1.39}}, "run_times": ["r²SCAN+rVV10 relaxation of the starting surface in our DFT code, with other functionals' single points (60 atoms): 1,436 s on 16 vCPUs (AMD EPYC 9755).", "r²SCAN+rVV10 relaxations of a gas in our DFT code, with other functionals' single points, 8 runs (1 to 4 atoms): 29 to 1,096 s each on 8 vCPUs (AMD EPYC).", "relaxations with the treatment undone, on the learned potential PET-MAD-S (1.6): 24 s on 16 vCPUs (AMD EPYC 9755).", "r²SCAN+rVV10 relaxations of the surfaces that products leave behind, in our DFT code, with other functionals' single points (59 atoms): 3,367 s on 16 vCPUs (AMD EPYC).", "HSE06 single points in our DFT code, from r²SCAN+rVV10's states (59 atoms): 3,872 s on 32 vCPUs (AMD EPYC 9755).", "basin hopping on the learned potentials PET-MAD-XS and PET-MAD-S (1.6), 5 runs (78 atoms): 1,067 to 2,357 s each on 16 vCPUs (AMD EPYC, Intel Xeon).", "random changes to structures, with no calculation, 3 runs: 4 to 6 s each on 4 vCPUs (AMD EPYC, Intel Xeon).", "relaxations with a learned potential, and not DFT, 8 runs (78 atoms): 1 to 31 s each on one shared H100.", "r²SCAN+rVV10 relaxations of a coverage's candidates in our DFT code, with other functionals' single points, 4 runs (78 atoms): 2,110 to 6,078 s each on 16 vCPUs (AMD EPYC 9755, Intel Xeon).", "r²SCAN+rVV10 relaxations of the surfaces that products leave behind, in our DFT code, with other functionals' single points (74 atoms): 9,124 s on 32 vCPUs (AMD EPYC 9755).", "HSE06 single points in our DFT code, from r²SCAN+rVV10's states (78 atoms): 150 s on one H100.", "the RPA on PBEsol's orbitals, in our DFT code, 3 runs (2 to 78 atoms): 18 to 91 s each on one H100."]}